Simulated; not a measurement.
{"formula": "Hf3ZrO8", "space_group": "I-42m", "property": "point defect", "of": {"defect": "Nb on Hf's site", "site": ["Hf", "2a", 0, 0, 0]}, "method": {"name": "r²SCAN supercell at one k-point, searched from several starting structures in PBEsol, relaxed in VASP, given its energies by single points in our DFT code, corrected for its size, and set against HSE06's band edges, with VASP's changes of energy in a larger supercell of 144 atoms", "program": "VASP 6.6.1 for the supercells' structures, with our DFT code for their energies, our DFT code for the band edges and the permittivity, and pydefect 0.10.1 for the correction", "known_error": "Twenty donors' levels were 0.15 eV from measured ones on average, but the seven deeper than 0.1 eV were 0.4 off and the worst 1.4; formation energies were 0.5 eV off for Schottky and Frenkel pairs, nearly all in halides, and a like calculation of neutral oxygen vacancies was 0.8 eV off; those tests had no larger supercell. All those tests but the oxygen vacancies' had VASP's energies for the supercells, and not our DFT code's. The cells weren't relaxed again in our DFT code, which would usually change the energies only slightly. A capture's relaxation and emission peak are more sensitive to that."}, "notes": ["Where Nb has a partly filled d or f shell, its levels are less sure, since r²SCAN misplaces such a shell.", "The remaining notes are on the crystal's structure and ground state.", "The gap in r²SCAN is typically 20 to 30% too narrow, by our tests."], "caution": "Some of these results are doubtful; see the notes after them.", "values": {"host_band_gap_eV": 6.15, "stable_charges": [1, 0, -1], "transition_levels": [{"charges": "+1/0", "above_valence_band_eV": 4.23, "below_conduction_band_eV": 1.93}, {"charges": "0/-1", "above_valence_band_eV": 4.61, "below_conduction_band_eV": 1.54}], "formation_energy_with_fermi_level_at_valence_band_top_eV": {"+1": -3.83, "0": 0.4, "-1": 5.01}, "formation_energy_with_fermi_level_in_mid_gap_eV": -0.75, "growth_for_these_energies": {"favours_the_defect": "most", "chemical_potentials_from_elements_at_0_K_eV": {"Nb": -1.34, "Hf": -4.36}, "in_equilibrium_with": ["the phases into which the crystal would decompose, in its place", "solid ZrO₂ from the Materials Project", "solid NbO₂ from the Materials Project"]}, "unpaired_electrons": {"+1": 0, "0": 1, "-1": 2}, "capture_of_a_carrier": {"charge_before": 0, "captures": "hole", "zero_phonon_line_eV": 4.23, "relaxation_energy_eV": null, "mean_phonon_energy_meV": null, "huang_rhys_factor": null, "classical_barrier_to_nonradiative_capture_eV": null, "emission_peak_if_radiative_eV": null, "emission_width_at_300_K_eV": null}}, "structure": {"cell": {"a": 5.067, "c": 10.419}, "sites": [["Hf", "2a", 0, 0, 0], ["Hf", "4d", 0, 0.5, 0.25], ["Zr", "2b", 0, 0, 0.5], ["O", "8i", 0.2487, 0.2487, 0.0985], ["O", "8i", 0.2498, 0.2498, 0.3478]], "relaxed_in": "r²SCAN", "starting_structure": "an ordered model of a disordered alloy, made by putting other elements into a structure from the Materials Project or the Crystallography Open Database and relaxing it with the learned potential PET-OMat"}, "ground_state": {"method": "r²SCAN", "program": "our DFT code", "energy_above_hull_meV_per_atom": 43, "magnetic_order": "none"}, "notes_on_the_results": {"notes": ["Charges from +1 to −1 were calculated, in a supercell of 60 atoms whose images lie 9.6 Å apart. There, at one mean-value k-point, away from Γ, VASP relaxed 21 defect structures with PBEsol, and then, with r²SCAN, the best at each charge that the defect held. A relaxation stops, often at its first step in the second functional, once it is predicted to gain under 4 meV more in the first or 8 meV in the second, and that gain is counted. One that runs out of steps may have up to 50 meV left. The size correction (after Kumagai and Oba) uses a static permittivity of 17 to 129 by axis. Each of two sites of Hf had its own search through the charges. The numbers here are for the site Hf1, on which the defect costs least in r²SCAN, to within 0.05 eV, at a charge of 0.", "Aligned by the mean electrostatic potential, HSE06's valence-band top lies 0.68 eV below r²SCAN's, and its conduction-band bottom 0.45 eV above r²SCAN's, whose gap is 5.02 eV with the supercell's settings. These values leave out spin–orbit coupling, which hardly changes the ground state's gap. Unless it is said below, a deep level stays put while those edges move, so its depth changes by that edge's shift.", "The formation energies and levels are from single points in our DFT code with r²SCAN, at the same k-point, on the structures that VASP relaxed: the perfect cell's and the defect's at charges of +1, 0 and −1. The elements' energies are our DFT code's too, as the chemical potentials are. The structures, the spins, the orbitals that decide which states count, the changes in the larger supercell and the relaxation that follows a capture are VASP's. So are r²SCAN's own gap and band edges above, and the energy by which the perfect crystal traps a carrier, which therefore compares only roughly with the energies here. Any other structure's energy is VASP's, plus the two codes' difference at the nearest of those charges.", "With r²SCAN, VASP also relaxed the states that are stable or nearly so in a larger supercell, of 144 atoms whose images lie 11.9 Å apart, and corrected them likewise. That changed their energies by +0.01 eV at +1, 0.00 eV at 0 and +0.04 eV at −1. The results include those changes, while the structures, the relaxation that follows a capture and any other state's energy are the first cell's. Counting from the valence-band top, the first cell alone gave (+1/0) at 4.24 eV; (0/−1) at 4.57 eV.", "At a charge of +1, it has 8 O at 1.94 to 2.47 Å, where Hf had 8 O at 2.06 to 2.39 Å. At a charge of 0, with one unpaired electron and 92% of the atoms' spin on one Nb, it has 8 O at 2.02 to 2.44 Å, where Hf had 8 O at 2.06 to 2.39 Å. At a charge of −1, with two unpaired electrons and 92% of the atoms' spin on one Nb, it has 8 O at 2.15 to 2.43 Å, where Hf had 8 O at 2.06 to 2.39 Å.", "These energies put the crystal 43 meV per atom above its competing phases of other formulas, so it is taken as level with them, which narrows the chemical potentials' range or fixes them.", "At a charge of 0 the defect can capture a hole from the valence-band top, which frees 4.23 eV. The energy that the atoms then give to phonons is too sensitive to the small forces that were left on the initial structure, so it isn't given, and nor is what follows from it. Any error in HSE06's gap passes into these energies. The hole is taken from its band's edge, though by this method it first traps itself in this crystal, by 0.64 eV, which would lower the zero-phonon line by as much.", "The levels on the other site are only for information, and are from r²SCAN's energies in the first supercell, counted from HSE06's valence-band top. On Hf2 it costs 0.05 eV more in mid-gap, and has (+1/0) at 4.22 eV; (0/−1) at 4.51 eV.", "O₂ is taken as no richer than at 1000 K and 1 bar, and all else is at 0 K. With the Fermi level less than 3.83 eV above the valence-band top, or less than 1.14 eV below the conduction-band bottom, its energy is below zero, so it would form until it had pushed the Fermi level back.", "Each charge's spin was chosen in PBEsol, at a k-point that splits degenerate levels, so a higher one may be the true one. Only the nearest neighbours are listed, so longer bonds may be left out. An element's sites are numbered in the order in which the structure lists them. HSE06 often makes so wide a gap too narrow, by a few tenths of an eV or, in the widest, by over 2 eV, so levels may lie further from one edge or both than is given, and one just inside the true gap may be missed. The edges' error also passes into the formation energies of charged states, and of those with a shallow or localised carrier."]}, "run_times": {"this_property": ["Our DFT code, HSE06 single point with band energies (12 atoms, 75 k-points, bands at 6 k-points): 74 s on 16 vCPUs (AMD EPYC).", "Our DFT code, r²SCAN single point with band energies (12 atoms, 147 k-points, bands at 4 k-points): 9 s on 4 vCPUs (AMD EPYC).", "Our DFT code, r²SCAN DFPT Γ-point phonons, permittivity and Born charges with their ground state (12 atoms, 75 k-points, further k-points of its own for the field's response): 20 s on 16 vCPUs (AMD EPYC).", "pydefect, finite-size charge corrections, 23 runs: 2 to 4 s each on 4 vCPUs, summing to 59 s.", "Our DFT code, r²SCAN single point, 4 runs (60 atoms, 1 k-point): from 22 s (charged cell) to 46 s (spin-polarised, charged cell) on 4 vCPUs (Intel Xeon), summing to 2.2 min.", "Its runs, timed or not, include those on the perfect crystal, and any on an element, but not those behind its hull of competing phases."]}}